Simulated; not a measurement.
{"formula": "Na6CdF12", "space_group": "R-3", "property": "plasma frequency and Fermi velocity", "method": {"name": "r²SCAN", "program": "The DFT code and BoltzTraP2 26.3.1", "known_error": "In our tests on 28 metals, its plasma frequencies missed the measured ones by 13% in the median and were mostly too high, most of all in the magnets Fe and FeSn, at 1.7 and 2.6 times the measured."}, "notes": ["BoltzTraP2 interpolated the bands from 426 irreducible k-points. The sums over the Fermi surface are at 300 K, without spin–orbit coupling. The plasma frequency is Drude's, unscreened. All electrons are taken to have one mean free path λ, which isn't calculated. Correlations that make electrons heavier are left out.", "These are the figures of the magnetic order that is given, and can change much with that order.", "The remaining notes are on the crystal's structure and ground state.", "r²SCAN can give a metal moments that are too large, or that the real one lacks, and can choose the wrong order."], "caution": "The crystal's structure or ground state is in some doubt; see the notes after the results.", "structure": {"cell": {"a": 10.039, "c": 9.133}, "sites": [["Na", "18f", 0.0569, 0.4706, 0.3193], ["Cd", "3a", 0, 0, 0], ["F", "18f", 0.0478, 0.2058, 0.8883], ["F", "18f", 0.0813, 0.2481, 0.3889]], "relaxed_in": "r²SCAN", "starting_structure": "a calculated one from the Alexandria database"}, "values": {"plasma_frequency_eV": 0.85, "rms_fermi_velocity_1e5_m_per_s": 1.32, "resistivity_times_mean_free_path_1e-16_ohm_m2": 92.2, "lowest_plasma_frequency_eV": 0.68, "highest_plasma_frequency_eV": 0.92, "resistivity_times_mean_free_path_along_best_axis_1e-16_ohm_m2": 79.6, "resistivity_times_mean_free_path_along_worst_axis_1e-16_ohm_m2": 135, "spin_polarisation_of_current_percent": -100}, "ground_state": {"method": "r²SCAN", "program": "dft", "energy_above_hull_meV_per_atom": 47, "magnetic_order": "ferromagnetic", "kind_of_order_is_decided_in_this_method": false}, "notes_on_the_results": {"notes": ["The plasma frequency is 0.92 eV in the ab plane and 0.68 along c, with a root mean square of 0.85.", "The resistivity times λ is 79.6 × 10⁻¹⁶ Ω m² in the ab plane and 135 along c, with a harmonic mean of 92.2.", "The mean plasma frequency is 0.00 eV for the majority spin and 0.85 eV for the minority spin, which add in squares. In these sums the two spins have 0.00 and 0.22 states per eV and atom. With one relaxation time, the current's spin polarisation is 100%, in favour of the minority spin.", "The remaining notes are on the crystal's structure and ground state.", "The magnetic order is undecided, since the lowest states are too close to rank with confidence.", "The ground state's Fermi level lies about 0.2 eV below a gap of about 0.3 eV, with 1 hole between them for every 19 atoms. The crystal's carriers and moments are those of holes in its anions' p bands. A functional without exact exchange spreads such holes too far, and so can a hybrid on the same symmetric structure. A real crystal would probably trap them, on single anions or in bonds between two, and not be a magnetic metal."]}, "run_times": {"this_property": ["r²SCAN single point with band energies, 5 runs (19 atoms, 325 k-points, spin-polarised): from 42 s (bands at 320 k-points) to 79 s (bands at 426 k-points) on 16 vCPUs (Intel Xeon), summing to 4.6 min.", "BoltzTraP2, band interpolation and Boltzmann transport, 3 runs (19 atoms, 4 bands): from 2 s (60 irreducible k-points) to 3 s (426 irreducible k-points) on 4 vCPUs (Intel Xeon), summing to 7 s.", "Together these used 75 vCPU-minutes."]}}